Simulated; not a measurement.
{"formula": "InGaO3", "space_group": "P6_3/mmc", "property": "point defect", "of": {"defect": "interstitial Ga"}, "method": {"name": "DD-RSH-CAM supercell at one k-point, with the atoms relaxed from where r²SCAN left them after a search in PBEsol, and corrected for its size, with r²SCAN's changes of energy in a larger supercell of 190 atoms", "program": "VASP 6.6.1, with our DFT code for the band gap and the permittivities, and pydefect 0.10.1 for the correction", "known_error": "This sort of defect wasn't checked systematically, but donors' levels deeper than 0.1 eV were 0.4 eV from measured ones on average, and anion vacancies' 0.2 eV; those tests had no larger supercell and no relaxation in the hybrid."}, "notes": ["Charges from +3 to +1 were calculated, in a supercell of 90 atoms whose images lie 10.0 Å apart. There, at one mean-value k-point, away from Γ, VASP relaxed ten defect structures with PBEsol, and then, with r²SCAN, the best at each charge that the defect held. A relaxation stops, often at its first step in the second functional, once it is predicted to gain under 4 meV more in the first or 8 meV in the second, and that gain is counted. One that runs out of steps may have up to 50 meV left. The size correction (after Kumagai and Oba) uses a static permittivity of 9.6 to 16.1 by axis.", "Each charge's spin was chosen at a k-point that splits degenerate levels, and in PBEsol unless another came close there, so a higher one may be the true one. Only its likeliest places were calculated, so a lower one may have been missed. Only the nearest neighbours are listed, so longer bonds may be left out.", "In our tests on nine oxides of Zn, Cd or main-group metals, DD-RSH-CAM's gap was always wider than the measured one, by 0.7 eV on average. So this gap may be too wide, and levels may lie nearer one edge or both than is given.", "The remaining notes are on the crystal's structure and ground state.", "The gap of an oxide of Zn, Cd, In or tetravalent Sn in r²SCAN is often half the real one."], "caution": "Some of these results are doubtful; see the notes after them.", "structure": {"cell": {"a": 3.321, "c": 12.045}, "sites": [["In", "2a", 0, 0, 0], ["Ga", "2c", "1/3", "2/3", 0.25], ["O", "2b", 0, 0, 0.25], ["O", "4f", "1/3", "2/3", 0.0875]], "relaxed_in": "r²SCAN", "starting_structure": "a measured one from the Crystallography Open Database"}, "values": {"host_band_gap_eV": 4.49, "stable_charges": null, "transition_levels": [{"charges": "+3/+1", "above_valence_band_eV": 3.86, "below_conduction_band_eV": 0.63}, {"charges": "+1/0", "above_valence_band_eV": null, "below_conduction_band_eV": null}]}, "ground_state": {"method": "r²SCAN", "program": "our DFT code", "energy_above_hull_meV_per_atom": 0, "magnetic_order": "none"}, "notes_on_the_results": {"notes": ["VASP then relaxed the perfect cell and three of the defect's structures in DD-RSH-CAM, on the same lattice. The perfect cell's atoms hardly moved. The valence-band top is the perfect cell's highest level, moved by r²SCAN's step from its k-point to the true top, and the gap of 4.5 eV is DD-RSH-CAM's by our DFT code. DD-RSH-CAM's share of exact exchange falls from 100% at short range to 24% at long range, which is the inverse of the crystal's electronic permittivity, and is half way between at 0.3 Å.", "The study in r²SCAN has these doubts. No charge more negative than +1 was calculated. The defect may rearrange again to take more carriers, so which of those are stable isn't known. The hybrid started only from its structures, so a level beside a charge of 0 isn't settled here either.", "With r²SCAN, VASP also relaxed the states that are stable or nearly so in a larger supercell, of 190 atoms whose images lie 13.8 Å apart, and corrected them likewise. That changed their energies by −0.26 eV at +3, −0.12 eV at +2 and −0.09 eV at +1. DD-RSH-CAM wasn't run in that cell, and its energies at those charges are given the same changes.", "As the Fermi level rises through the gap, the defect's charge seems to go from +3 to +1, then 0. (+3/+1) lies 3.86 eV above the valence-band top and 0.63 eV below the conduction-band bottom. It takes more than one electron at once, but there the charge +2 lies 0.05 eV higher, so near that a negative U isn't shown. (+1/0) is shallow: no supercell had that charge, and a hydrogen-like model with a calculated band mass of 0.23 free-electron masses binds it by roughly 0.024 eV. No negative state was found to be stable in the gap.", "Counting from the valence-band top, the study from r²SCAN's energies, in HSE06's gap of 3.3 eV, has (+3/+1) at 2.83 eV; (+1/0) shallow, about 0.024 eV from the conduction-band bottom by a hydrogen-like model. That puts (+3/+1) 0.45 eV below HSE06's conduction-band bottom. Not all of that study's levels are settled.", "At a charge of +3, it has 5 O at 1.82 to 2.09 Å. At a charge of +1, it has 4 O at 1.84 to 1.98 Å, and one In atom has moved 1.1 Å away from it.", "The defect's own relaxation in DD-RSH-CAM gained 0.12 eV at +3, 0.05 eV at +2 and 0.08 eV at +1.", "The following capture's numbers are only for information, and aren't settled, since one of its two states isn't counted as stable. At a charge of +1 the defect can capture a hole from the valence-band top, which frees 3.81 eV. The atoms then move, by 1.6 amu^½ Å in mass-weighted distance, and give 0.85 eV to phonons, so the emission peaks at 2.96 eV. Of that relaxation, 0.29 eV is the correction for the cell's size, mostly for the ions' polarisation beyond it. The motion and its forces are only those within the cell. By the forces that set off that motion, the phonons' mean energy is 62 meV, and so the Huang–Rhys factor is 14. That makes the band 0.54 eV wide at half its height in the cold, and 0.59 eV at 300 K. The two states' parabolas cross 2.6 eV up, which is the classical barrier to capture without light. Any error in DD-RSH-CAM's gap passes into these energies. This capture is at the level (+2/+1), 3.81 eV above the valence-band top and 0.67 eV below the conduction-band bottom. That isn't among the levels above, since the state at a charge of +2 misses being stable by 0.05 eV where it comes nearest. In that state, with one unpaired electron and 39% of the atoms' spin on one In and one Ga, it has 4 O at 1.82 to 1.89 Å, and one In atom has moved 1.1 Å away from it.", "No run was made at a charge of 0, so a deeper state there isn't ruled out. No run was made at a negative charge, since the search stops where PBEsol shows no level of the defect's own for more electrons, so such a state isn't ruled out."]}, "run_times": {"this_property": ["Our DFT code, r²SCAN DFPT permittivity and Born charges with their ground state (10 atoms, 192 k-points, further k-points of its own for the field's response): 15 s on 16 vCPUs (AMD EPYC).", "Our DFT code, RPA@r²SCAN dielectric matrix at one q-point with its ground state (10 atoms, 9 k-points, 1,033 empty bands, 150 eV screening cutoff): 6 s on 16 vCPUs (AMD EPYC).", "Our DFT code, DD-RSH-CAM single point (10 atoms, 98 k-points): 25 s on 16 vCPUs (AMD EPYC).", "Our DFT code, DD-RSH-CAM's screened stand-in single point with band energies (10 atoms, 98 k-points, bands at 5 k-points): 49 s on 16 vCPUs (AMD EPYC).", "Our DFT code, r²SCAN single point (10 atoms, 98 k-points): 6 s on 4 vCPUs (Intel Xeon Platinum 8259CL).", "Our DFT code, HSE06 single point with band energies (10 atoms, 98 k-points, bands at 5 k-points): 22 s on 16 vCPUs (AMD EPYC).", "Our DFT code, r²SCAN single point with band energies (10 atoms, 243 k-points, bands at 4 k-points): 4 s on 4 vCPUs (AMD EPYC 9R05).", "Our DFT code, r²SCAN DFPT Γ-point phonons, permittivity and Born charges with their ground state (10 atoms, 192 k-points, further k-points of its own for the field's response): 4 s on one H100 GPU.", "pydefect, finite-size charge corrections, 21 runs: 2 to 3 s each on 4 vCPUs (AMD EPYC), summing to 51 s.", "Its runs, timed or not, include those on the perfect crystal, and the semilocal search for the defect's structures."]}}